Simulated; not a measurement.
{"formula": "SbF3", "space_group": "Ama2", "property": "electric field gradients and quadrupole couplings", "method": {"name": "r²SCAN+rVV10", "program": "dft", "known_error": "In our tests on 74 crystals, 83 quadrupole couplings of various elements lay typically 10% from the measured ones, and within 25% four times in five, though small ones can be far off."}, "notes": ["The gradients are for atoms at rest. Vzz is the tensor's principal value of largest size. A coupling is the size of eQVzz/h, for the isotope's tabulated quadrupole moment Q (Stone, IAEA, INDC(NDS)-0833, 2021). A site's number counts its element's sites in the structure's order.", "Spin–orbit coupling is left out, which can move the gradients at and beside Sb. In our tests it moved some heavy elements' by next to nothing, and Bi's in Bi₂Se₃ by over half.", "The remaining notes are on the crystal's structure and ground state.", "The gap of a halide in r²SCAN+rVV10 is typically 25 to 35% too narrow, by our tests."], "values": {"sites": {"Sb": {"Vzz_1e21_V_per_m2": -35.8, "asymmetry": 0.03, "Vzz_axis": "at 48° to its shortest bond (to F)", "isotope": "121Sb", "quadrupole_coupling_size_MHz": 470, "highest_NQR_line_MHz": 141}, "F1": {"Vzz_1e21_V_per_m2": 12.6, "asymmetry": 0.03}, "F2": {"Vzz_1e21_V_per_m2": 12.9, "asymmetry": 0.16}}}, "structure": {"cell": {"a": 7.207, "b": 7.296, "c": 4.722}, "sites": [["Sb", "4b", 0.25, 0.2061, 0], ["F", "4b", 0.25, 0.4616, 0.1397], ["F", "8c", 0.0715, 0.2945, 0.7154]], "relaxed_in": "r²SCAN+rVV10", "starting_structure": "a measured one from the Crystallography Open Database"}, "measured": ["The measured quadrupole coupling of its Sb atoms is 527.1 MHz, for ¹²¹Sb, at 298 K, by nuclear quadrupole resonance (quoted by Zemnukhova and Davidovich, Zeitschrift für Naturforschung A, 1998).", "The measured asymmetry of the field gradient of its Sb atoms is 0.052, at 298 K, by nuclear quadrupole resonance (quoted by Zemnukhova and Davidovich, Zeitschrift für Naturforschung A, 1998)."], "ground_state": {"method": "r²SCAN+rVV10", "program": "dft", "energy_above_hull_meV_per_atom": 0, "magnetic_order": "none"}, "notes_on_the_results": {"notes": ["Among the atoms of Sb, Vzz lies along 2 different directions.", "By Löwdin's projections, Sb's p orbital along the axis of Vzz holds 0.65 electrons, and the two across it 0.41 each on average. These counts move charge from anions to cations, so they compare only between sites with like neighbours, and to about 0.03 electron. In our tests such counts followed large changes of a gradient, but not always those of about 10%.", "The remaining notes are on the crystal's structure and ground state.", "Its volume ends 7% smaller than in the measured structure from which it began. The calculation leaves out thermal and zero-point expansion."]}, "run_times": {"this_property": ["r²SCAN+rVV10 single point with electric field gradients (8 atoms, 288 k-points): 11 s on 4 vCPUs (AMD EPYC).", "r²SCAN+rVV10 single point (8 atoms, 288 k-points): 13 s on 4 vCPUs (AMD EPYC).", "Together these used 96 vCPU-seconds."]}}